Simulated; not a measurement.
{"formula": "NiSi", "space_group": "P2_13", "property": "surface energy and work function", "of": {"face": "(1 1 1)", "terminations": ["Ni, with 3 Si at 0.75 Å beneath it as cut", "Si, with 3 Ni at 0.80 Å beneath it as cut"]}, "method": {"name": "r²SCAN on a slab", "program": "dft", "known_error": "In our r²SCAN tests, work functions were 0.2 eV too low on average and up to 0.7 (37 faces of 16 crystals), and five elements' mean surface energies within 21% of measurement; compounds' are untested."}, "notes": ["The slab has no spin, so any moment that Ni would take up at the face is left out.", "The surface stress is rough: in our test on one face of a metal, it went from 0.8 to 1.9 N/m with the mesh and the thickness.", "The cut breaks 34.8 Ni–Si (2.38 to 2.42 Å) and 17.4 Ni–Ni (2.75 Å) bonds per nm², for the two new faces together.", "The slab's two sides differ, so its energy and stress are their means, and any pair of numbers is in the order of the terminations.", "The slab is bare and stoichiometric. A learned potential (PET-OMat) chose its cut and starting positions, from which r²SCAN relaxed it, with its middle held. A reconstruction may have been missed, and no other thickness was tried.", "The remaining notes are on the crystal's structure and ground state.", "The measured crystal that matches it was made under high pressure, and may be only metastable at normal pressure.", "A real form can lie above another if it is made at high pressure or temperature. DFT can also misrank two forms, as r²SCAN puts rutile above anatase, and hcp Co above bcc."], "structure": {"cell": {"a": 4.464}, "sites": [["Ni", "4a", 0.1013, 0.1013, 0.1013], ["Si", "4a", 0.4031, 0.4031, 0.4031]], "relaxed_in": "r²SCAN", "starting_structure": "a measured one from the Crystallography Open Database", "slab": {"atoms": 32, "thickness_A": 10.3, "surface_cell": {"a": 6.31, "b": 6.31, "gamma": 60.0}}}, "values": {"mean_surface_energy_J_per_m2": 1.08, "work_function_eV": [4.52, 5.16], "mean_tensile_surface_stress_averaged_over_directions_N_per_m": 4.3, "outer_atoms_move_out_from_slab_middle_A": [{"Ni": -0.3}, {"Si": -0.02}]}, "measured": ["Measured on NiSi (Pnma): work function 4.82 eV.", "Measured on NiSi (Pnma): work function 4.84 eV (approximate value).", "Measured on NiSi (Pnma): work function 4.7 eV.", "Measured on NiSi (Pnma): work function 4.84 eV."], "ground_state": {"method": "r²SCAN", "program": "dft", "energy_above_hull_meV_per_atom": 108, "magnetic_order": "none"}, "notes_on_the_results": {"notes": ["The remaining notes are on the crystal's structure and ground state.", "The crystal lies 108 meV per atom above another structure of this formula, a measured one (COD 2300558) in space group Pnma."]}, "run_times": {"this_property": ["The learned potential PET-OMat, first guess at the structure, which DFT may not use (8 atoms): 9 s on 4 vCPUs (AMD EPYC).", "The learned potential PET-OMat, screening and relaxations of candidate slabs, 3 runs (at most 112 atoms): from 48 s (1 face) to 2.8 min (8 faces) on 16 vCPUs, summing to 4.5 min.", "r²SCAN relaxation in a fixed cell, 3 runs (cell with vacuum): from 23 s (32 atoms, 36 k-points, 5 steps) to 61 s (32 atoms, 54 k-points, 5 steps) on 16 vCPUs (AMD EPYC), summing to 2.0 min.", "r²SCAN single point, 3 runs (cell with vacuum): from 32 s (32 atoms, 81 k-points) to 67 s (32 atoms, 117 k-points) on 16 vCPUs (AMD EPYC), summing to 2.3 min.", "r²SCAN single point, 3 runs (8 atoms): from 49 s (2,535 k-points) to 2.0 min (2,106 k-points) on 4 vCPUs (AMD EPYC), summing to 4.2 min.", "Together these used 2.6 vCPU-hours.", "These runs were for 3 cuts of its faces together."]}}